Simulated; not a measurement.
{"formula": "Pu5Pb4", "space_group": "P6_3/mcm", "property": "magnetic ground state among collinear orders", "method": {"name": "r²SCAN", "program": "dft", "known_error": "On compounds of Ce, Yb and the actinides in our tests, it told rightly whether a magnet has a net moment or is an antiferromagnet in 29 of 41, and gave moments to 30 of 43 that have no magnetic order."}, "notes": ["The moments are spins alone, and a site's is that within a sphere whose radius is about 0.4 of its atom's shortest bond.", "A label such as Pu1 counts that element's sites, in the structure's order.", "The values with spin–orbit coupling rest on a further run, with no atom moved and the spins started along c. All the others leave it out. A small change in an actinide's spin doesn't show that the coupling matters little.", "The polarisation is averaged over about 0.1 eV.", "A partly filled 5f shell has several states in r²SCAN, and a calculation can end in one that is up to 0.1 eV per atom above the lowest, with another gap and another ranking of the magnetic orders. In our tests, r²SCAN's volumes for metals with moments on plutonium ran from 6% too small to 10% too large.", "The moments on plutonium are the spins alone, without the orbital moment, which opposes the spin and is usually as large or larger. The real moments on plutonium, and their order, may be quite different, and in many such metals they vanish. With five 5f electrons plutonium's real moment is about 1 μB at most, and with six it is zero, so a larger spin here doesn't mean a larger real moment.", "The fillings of the 5f orbitals in these states weren't compared, so some of the difference between them may not be a coupling of the spins.", "DFT can miss strong correlation in the 5f bands of plutonium, so the real states at the Fermi level may be quite different.", "r²SCAN can give a metal moments that are too large, or that the real one lacks, and can choose the wrong order."], "caution": "Some of these results are doubtful; see the notes after them.", "values": {"magnetic_order": "ferromagnetic", "kind_of_order_is_decided_in_this_method": true, "net_moment_μB_per_formula_unit": 29.23, "magnetisation_T": 1.3, "site_moments_μB": {"Pu1": 5.49, "Pu2": 5.24, "Pb1": 0.15, "Pb2": -0.14}, "spin_polarisation_at_fermi_level_percent": 76, "with_spin_orbit": {"sizes_of_spin_moments_μB": {"Pu": {"from": 4.99, "to": 5.29}}, "net_spin_moment_μB_per_formula_unit": 27.97}, "without_it_on_the_same_k_points": {"sizes_of_spin_moments_μB": {"Pu": {"from": 5.24, "to": 5.5}}, "net_spin_moment_μB_per_formula_unit": 29.2}, "list_of_orders": [{"order": "parallel spins", "energy_meV_per_magnetic_atom": 0}, {"order": "spins opposed in none of the Pu1–Pu1 pairs at 3.30 Å, 1/3 of the Pu1–Pu2 pairs at 3.75 Å and 1/3 of the Pu2–Pu2 pairs at 4.36 Å", "energy_meV_per_magnetic_atom": 60}, {"order": "spins opposed in none of the Pu1–Pu1 pairs at 3.30 Å, half of the Pu1–Pu2 pairs at 3.75 Å and all of the Pu2–Pu2 pairs at 4.36 Å", "energy_meV_per_magnetic_atom": 89}, {"order": "spins opposed in all of the Pu1–Pu1 pairs at 3.30 Å, half of the Pu1–Pu2 pairs at 3.75 Å and all of the Pu2–Pu2 pairs at 4.36 Å", "energy_meV_per_magnetic_atom": 176}]}, "structure": {"cell": {"a": 9.573, "c": 6.592}, "sites": [["Pu", "4d", "1/3", "2/3", 0], ["Pu", "6g", 0.2979, 0, 0.25], ["Pb", "2b", 0, 0, 0], ["Pb", "6g", 0.6349, 0, 0.25]], "relaxed_in": "r²SCAN", "starting_structure": "a calculated one from the Open Quantum Materials Database"}, "ground_state": {"method": "r²SCAN", "program": "dft", "energy_above_hull_meV_per_atom": 0}, "notes_on_the_results": {"notes": ["By their coarse meshes of k-points, the list's energies can be several meV off.", "Learned potentials relaxed some other structures of this formula and put them higher, and DFT didn't calculate them, so one may still be lower.", "This is the lowest state found from 11 collinear starts. The list's distances and energies, per Pu, are from rougher runs with fewer k-points, on the structure relaxed from parallel spins. With the two compared states relaxed and with the full k-points, the best other state of short period (spins opposed in none of the Pu1–Pu1 pairs at 3.30 Å, half of Pu1–Pu2 at 3.75 Å and all of Pu2–Pu2 at 4.36 Å) lies 67 meV per Pu higher. An order that turns over less often, as with two layers up and two down, or unevenly, as with one spin in four, lies closer to parallel spins, at +44 meV per Pu with the full k-points, but isn't counted as the best other state. The list leaves out further states, from +97 up."]}}